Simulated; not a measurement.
{"material": "amorphous Sb₂₄Ge₆Se₇₀", "nominal_atomic_percent": {"Ge": 6.0, "Sb": 24.0, "Se": 70.0}, "how_its_cells_were_made": "A learned potential (a NEP) cooled 6 melts of about 100 atoms (starting temperature 1200 K) at 0.7 K/ps, under 0.3 GPa, and another, PET-MAD, annealed them. VASP, in r²SCAN+rVV10 without spin, then relaxed each glass's atoms and volume at 0 K. The melts were cooled under a load, which was chosen to bring six trial glasses near their measured densities. So fast a quench leaves more disorder than a real glass has, and the composition may really crystallise or unmix.", "cell": "Number 6 of 6. One cell's values scatter about the glass's.", "atoms_in_the_cell": {"Ge": 6, "Sb": 24, "Se": 70}, "structure": {"method": "A learned potential's quench, last relaxed in r²SCAN+rVV10 by our DFT code.", "cubic_cell_side_angstrom": 14.569, "positions_angstrom": {"Ge": [[6.73, 10.86, 3.96], [9.2, 5.9, 4.82], [8.79, 10.49, 9.17], [2.65, 2.55, 0.92], [5.68, 8.46, 9.72], [13.8, 13.76, 10.99]], "Sb": [[13.14, 5.26, 5.11], [7.83, 12.0, 0.62], [8.76, 8.5, 2.61], [0.4, 10.14, 1.77], [7.23, 2.91, 10.2], [0.09, 1.92, 4.48], [4.16, 5.92, 0.23], [9.87, 12.95, 6.79], [2.5, 13.56, 1.07], [4.55, 10.1, 0.91], [13.36, 5.86, 10.04], [5.33, 1.53, 3.23], [10.1, 4.44, 7.9], [3.05, 6.04, 9.85], [9.95, 4.52, 1.4], [9.83, 12.3, 12.1], [0.88, 10.2, 10.89], [14.01, 2.45, 12.11], [10.3, 4.26, 12.16], [6.78, 0.88, 13.05], [1.41, 8.86, 6.61], [3.77, 2.56, 11.47], [13.18, 5.91, 14.19], [6.08, 1.07, 6.95]], "Se": [[8.72, 0.32, 1.75], [11.53, 6.59, 1.55], [1.53, 6.22, 6.15], [3.87, 11.95, 13.84], [5.38, 11.84, 9.1], [0.88, 12.5, 6.18], [4.12, 7.75, 12.85], [12.28, 0.36, 12.3], [5.0, 10.43, 10.9], [10.84, 14.41, 8.8], [3.92, 3.66, 2.6], [0.65, 5.14, 11.69], [6.96, 9.62, 0.03], [6.56, 11.86, 6.09], [1.23, 0.32, 10.88], [12.55, 3.29, 10.08], [14.49, 8.39, 9.33], [2.59, 2.3, 5.35], [12.28, 3.43, 14.19], [13.26, 13.25, 0.47], [0.71, 12.57, 14.06], [2.98, 9.33, 4.48], [7.91, 5.66, 2.83], [14.25, 4.04, 3.08], [4.25, 3.8, 9.18], [2.08, 1.21, 7.4], [2.76, 13.57, 7.11], [8.02, 5.58, 6.82], [11.73, 6.55, 8.07], [10.72, 4.1, 4.9], [4.24, 7.54, 8.05], [10.21, 8.01, 4.78], [7.05, 14.01, 5.14], [14.13, 11.91, 8.02], [5.75, 3.6, 12.79], [6.45, 2.87, 5.13], [7.48, 8.79, 8.21], [13.18, 14.12, 8.55], [7.62, 12.63, 9.25], [8.36, 1.66, 8.04], [7.29, 2.2, 1.56], [5.14, 12.01, 2.65], [3.11, 7.12, 3.68], [0.75, 1.3, 1.42], [10.9, 0.95, 2.38], [8.97, 1.59, 11.72], [10.69, 10.7, 7.76], [13.59, 9.17, 14.31], [2.2, 4.36, 13.98], [8.96, 11.21, 3.24], [8.63, 5.3, 13.91], [6.46, 8.54, 3.88], [13.21, 11.47, 11.3], [9.37, 9.84, 11.34], [13.84, 8.34, 3.34], [5.33, 0.54, 10.85], [8.69, 5.22, 10.12], [11.21, 0.87, 4.7], [11.72, 6.71, 12.04], [10.3, 11.58, 14.54], [5.97, 6.88, 11.53], [11.94, 13.26, 5.25], [13.24, 11.92, 2.48], [0.95, 8.67, 13.04], [13.69, 9.4, 5.42], [7.3, 12.72, 12.6], [1.07, 5.21, 8.26], [2.12, 6.98, 1.56], [3.93, 0.84, 14.45], [13.61, 3.18, 6.58]]}}, "density": {"method": "The volume that VASP's r²SCAN+rVV10 gave after the learned potential's quench.", "known_error": "It was about 4% under the measured density in 32 chalcogenide glasses and films.", "g_per_cm3": 4.77}, "thermal_conductivity": {"method": "Calculated by the harmonic theory of Allen and Feldman, in r²SCAN+rVV10 without spin, by our plane-wave PAW DFT code. That relaxed the cell's atoms again at its volume, to 0.003 eV/Å, and found its force constants by perturbation theory, at 300 eV and Γ. They were interpolated to 4×4×4 wavevectors. The long-ranged forces of the Born charges are left out in this cell, where the filled and empty levels at that k-point, which may be a defect's, lie within 0.5 eV, and the levels there are smeared by 0.05 eV. A mode's diffusivity sums its couplings to the others by the heat flux, and we gave that sum's delta function a Gaussian's standard deviation of 0.34 meV, which is four spacings of the lower half of the modes. The modes have Bose–Einstein statistics, and the structure is frozen at every temperature. Anharmonicity, the long free paths of sound waves, any electrons' heat and a film's interfaces are left out.", "known_error": "It usually reads low, and it failed its check on changes. For about 35 chalcogenide glasses and films at room temperature, it gave a median of about 0.75 of the measured value, and 0.6 to 1.15 for eight in ten. Most bulk selenides read about 0.7, as did Ge₂Sb₂Te₅, the best-measured film, while one laboratory's films and two Te-rich glasses mostly read high. It followed the changes among bulk Ge–Ga–Se glasses, but among like tellurides it did worse than assuming none. Other temperatures are unchecked, and many such glasses soften or crystallise below 600 K.", "at_300_k_w_per_m_k": 0.147, "along_x_y_and_z_at_300_k_w_per_m_k": [0.127, 0.14, 0.176], "by_temperature_w_per_m_k": {"100 K": 0.135, "150 K": 0.142, "200 K": 0.145, "250 K": 0.147, "300 K": 0.147, "400 K": 0.148, "500 K": 0.148, "600 K": 0.149}}, "run_times": ["r²SCAN+rVV10 relaxation, perturbation theory and Allen–Feldman sums in our DFT code (100 atoms): 1,166 s on 16 vCPUs (AMD EPYC)."]}